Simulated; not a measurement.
{"formula": "FeGe2O4", "space_group": "Imma", "property": "dielectric response", "method": {"name": "r²SCAN+U (U = 2.5 eV on Fe) finite displacements for the vibrations and the Born charges, by forces and Berry phases, and HSE06 perturbation theory for the electronic permittivity, at 0 K, in its magnetic order", "program": "dft", "known_error": "In our tests of this method on magnetic insulators in which HSE06 gave a value, most of them with a U, the electronic permittivity was typically 5% from the measured one (12 crystals, whose mean errors reached 10%), and the static one typically 7% (15, many measured at room temperature, whose mean errors reached 21%)."}, "notes": ["Perturbation theory here doesn't take r²SCAN with spin, so the electronic permittivity is HSE06's, on the same structure.", "The indices and the reflectance, at normal incidence, hold well below the gap and above the vibrations, and the polarisability is by Clausius and Mossotti's relation. A single permittivity is a mean over directions, and the single index and the reflectance follow from the mean electronic permittivity. The principal indices are listed lowest first, and the birefringence is their spread.", "Tensors have x along a and y in the plane of a and b, and a Born tensor is that of the atom at its site's listed position, with a row for each direction of the field. An element's sites are numbered in the structure's order.", "The listed frequencies are harmonic, at Γ and transverse, with each degenerate set given once, and a negative one is imaginary. Stability away from Γ wasn't calculated.", "The remaining notes are on the crystal's structure and ground state.", "In our tests on oxides, the gap in r²SCAN with a U missed measured ones by 0.5 eV on average, and was about as often too wide as too narrow.", "r²SCAN+U can choose the wrong magnetic order, or give one to a crystal that really has none.", "With a U, an order of the d orbitals can distort a crystal far more than it really does."], "caution": "Some of these results are doubtful; see the notes after them.", "values": {"static_permittivity": null, "electronic_permittivity": 5.11, "ionic_permittivity": null, "refractive_index": 2.26, "principal_refractive_indices": [2.25, 2.264, 2.27], "birefringence": 0.02, "reflectance_below_the_gap": 0.15, "electronic_polarisability_Å3_per_formula_unit": 11.4, "static_permittivity_tensor": null, "electronic_permittivity_tensor": [[5.15, 0, 0], [0, 5.13, 0], [0, 0, 5.06]], "born_charges_e": [{"site": "Fe", "mean": 2.78, "tensor": [[2.78, 0, 0], [0, 2.91, 0], [0, 0, 2.65]]}, {"site": "Ge1", "mean": 3.94, "tensor": [[3.09, 0, 0], [0, 4.57, 0.88], [0, 0.95, 4.16]]}, {"site": "Ge2", "mean": 3.58, "tensor": [[4.02, 0, 1.87], [0, 3.36, 0], [1.64, 0, 3.36]]}, {"site": "O1", "mean": -2.7, "tensor": [[-2.68, 0, 0], [0, -3.13, -0.09], [0, -0.24, -2.28]]}, {"site": "O2", "mean": -2.45, "tensor": [[-2.26, 0, 0.18], [0, -2.29, 0], [0.01, 0, -2.8]]}], "infrared_active_frequencies_cm-1": [-201, -48, 71, 84, 104, 146, 160, 210, 217, 253, 285, 305, 315, 367, 368, 406, 470, 519, 552, 602], "permittivity_that_each_adds": null, "other_optical_frequencies_cm-1": [-221, 90, 129, 156, 157, 212, 260, 272, 300, 311, 334, 355, 388, 418, 459, 472, 543, 590, 630], "highest_polar_longitudinal_frequency_cm-1": 688}, "structure": {"cell": {"a": 5.988, "b": 5.997, "c": 9.229}, "sites": [["Fe", "4e", 0, 0.25, 0.6431], ["Ge", "4a", 0, 0, 0], ["Ge", "4c", 0.25, 0.25, 0.25], ["O", "8h", 0, 0.0131, 0.7996], ["O", "8i", 0.2192, 0.25, 0.0003]], "relaxed_in": "r²SCAN+U (U = 2.5 eV on Fe)", "starting_structure": "a calculated one from the Open Quantum Materials Database"}, "ground_state": {"method": "r²SCAN+U", "program": "dft", "energy_above_hull_meV_per_atom": 397, "magnetic_order": "antiferromagnetic"}, "notes_on_the_results": {"notes": ["The static permittivity is too unsure to count as a result. A vibration at Γ is imaginary, at 221i cm⁻¹, so in r²SCAN+U the crystal would distort, unless zero-point motion or heat holds it. The ions' response holds only at a minimum. Moving the atoms along the vibration at 221i cm⁻¹ would lower the space group to I2_12_12_1. From the electrons and the real vibrations alone, the static permittivity would be 26.5 along a, 46.7 along b and 15.3 along c, with a mean of 29.5. That leaves out a polar vibration that came out imaginary or at zero, so a real crystal's value may be far higher for a field along that vibration's dipole.", "The lowest optical vibration's kinetic energy is 77% O and 23% Ge, and the highest one's 99% O.", "By site, the lowest vibration's kinetic energy is 75% O1 and 23% Ge2.", "Where the gap without exact exchange is narrow or closed, as it is here, HSE06's electronic permittivity can be far off.", "The structure's symmetry forbids piezoelectricity.", "For comparison, the crystal was relaxed again and calculated wholly in PBEsol, with a U of 3.5 eV on Fe. Its volume there is 0.4% smaller. Its gap on the k-mesh is then 0.56 eV. That gives a mean electronic permittivity of 6.52 and no firm static one, with the lowest vibration at 162i cm⁻¹. That relaxation, and any run in PBEsol with phonons or Berry phases, count in this record's times, but not in its values.", "The remaining notes are on the crystal's structure and ground state.", "The crystal's relaxation began in space group I4_1/amd with 14 atoms in the primitive cell, and didn't keep that symmetry.", "Against the structure on which the magnetic orders were first compared, the lowest one's relaxation shifts atoms by up to 0.26 Å."]}, "run_times": {"this_property": ["r²SCAN+U finite-difference Γ-point phonons with their ground state (14 atoms, 128 k-points, spin-polarised): 8.8 min on 16 vCPUs (Intel Xeon).", "r²SCAN+U single point with Berry-phase polarisation, 16 runs (14 atoms, 7×7×7 k-mesh, spin-polarised): 31 s to 1.9 min each on 16 vCPUs, summing to 16 min.", "HSE06 single point (14 atoms, 48 k-points, spin-polarised): 2.4 min on 16 vCPUs (Intel Xeon).", "HSE06 DFPT permittivity and Born charges with their ground state (14 atoms, 48 k-points, further k-points of its own for the field's response, spin-polarised): 5.8 min on 32 vCPUs (Intel Xeon).", "PBEsol+U single point, 3 runs (spin-polarised): from 32 s (14 atoms, 245 k-points) to 37 s (28 atoms, 36 k-points) on 4 vCPUs (AMD EPYC), summing to 1.8 min.", "PBEsol+U single point, 2 runs (28 atoms, spin-polarised): 24 s (120 k-points) and 30 s (128 k-points) on 16 vCPUs (AMD EPYC).", "PBEsol+U search for the lowest filling of the orbitals (28 atoms, 8 k-points, spin-polarised, light settings): 4.8 min on 4 vCPUs (AMD EPYC).", "PBEsol+U relaxation (28 atoms, 72 k-points, spin-polarised, 8 steps): 44 s on 16 vCPUs (AMD EPYC).", "PBEsol+U single point with band energies, 3 runs (14 atoms, 245 k-points, spin-polarised): from 9 s (bands at 33 k-points) to 21 s (bands at 154 k-points) on 16 vCPUs (AMD EPYC), summing to 45 s.", "PBEsol+U DFPT Γ-point phonons, permittivity and Born charges with their ground state (14 atoms, 128 k-points, further k-points of its own for the field's response, spin-polarised): 6.3 min on 16 vCPUs (Intel Xeon).", "Together these used 13 vCPU-hours."]}}